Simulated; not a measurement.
{"formula": "In2GaF5", "space_group": "C2/c", "property": "point defect", "of": {"defect": "F vacancy", "site": ["F", "8f", 0.062, 0.3107, 0.1622]}, "method": {"name": "HSE06 supercell at one k-point, with the atoms held where r²SCAN+rVV10 left them after a search in PBEsol, and corrected for its size", "program": "VASP 6.6.1, with our DFT code for the band gap and the permittivities, and pydefect 0.10.1 for the correction", "known_error": "Seven anion vacancies' levels were 0.5 eV from measured ones on average."}, "notes": ["The remaining notes are on the crystal's structure and ground state.", "The gap of a halide in r²SCAN+rVV10 is typically 25 to 35% too narrow, by our tests."], "caution": "Some of these results are doubtful; see the notes after them.", "values": {"host_band_gap_eV": 2.91, "stable_charges": [1, -1], "transition_levels": [{"charges": "+1/-1", "above_valence_band_eV": 2.05, "below_conduction_band_eV": 0.86}]}, "structure": {"cell": {"a": 17.785, "b": 4.967, "c": 7.229, "beta": 123.61}, "sites": [["In", "8f", 0.1591, 0.5361, 0.5122], ["Ga", "4a", 0, 0, 0], ["F", "4e", 0, 0.8447, 0.25], ["F", "8f", 0.062, 0.3107, 0.1622], ["F", "8f", 0.111, 0.1574, 0.6039]], "relaxed_in": "r²SCAN+rVV10", "starting_structure": "a calculated one from the Alexandria database"}, "ground_state": {"method": "r²SCAN+rVV10", "program": "our DFT code", "energy_above_hull_meV_per_atom": 35, "magnetic_order": "none"}, "notes_on_the_results": {"notes": ["Charges from +1 to −1 were calculated, in a supercell of 80 atoms whose images lie 10.8 Å apart. There, at one mean-value k-point, away from Γ, VASP relaxed seven defect structures with PBEsol, and then, with r²SCAN+rVV10, the best at each charge that the defect held. A relaxation stops, often at its first step in the second functional, once it is predicted to gain under 4 meV more in the first or 8 meV in the second, and that gain is counted. One that runs out of steps may have up to 50 meV left. The size correction (after Kumagai and Oba) uses a static permittivity of 12 to 40 by axis. Of three sites it is on the one that is lowest at a charge of +1, by 0.03 and 0.46 eV in PBEsol. Its other charges were started only there, and on another site its levels may differ.", "VASP then ran HSE06 on three of the defect's structures and on the perfect cell, with the atoms held. Those are the states that were stable in r²SCAN or might become so, and the hybrid hasn't tested any other charge. The valence-band top is the perfect cell's highest level, moved by r²SCAN's step from its k-point to the true top, and the gap of 2.9 eV is HSE06's by our DFT code.", "As the Fermi level rises through the gap, the defect's charge goes from +1 to −1. (+1/−1) lies 2.05 eV above the valence-band top and 0.86 eV below the conduction-band bottom. It takes more than one electron at once (negative U), and there the charge 0 lies 0.40 eV higher.", "Counting from the valence-band top, the study from r²SCAN+rVV10's energies, in the same gap, has (+1/−1) at 1.84 eV.", "At a charge of +1, its nearest Ga (at first 1.88 Å away) moves about 0.4 Å outwards. At a charge of −1, its nearest Ga (at first 1.88 Å away) moves about 0.45 Å inwards.", "HSE06 often makes so wide a gap too narrow, by a few tenths of an eV or, in the widest, by over 2 eV, so levels may lie further from one edge or both than is given, and one just inside the true gap may be missed.", "The remaining notes are on the crystal's structure and ground state.", "The crystal's relaxation moved far from the starting structure."]}, "run_times": {"this_property": ["Our DFT code, r²SCAN single point (16 atoms, 50 k-points): 10 s on 4 vCPUs (AMD EPYC).", "Our DFT code, r²SCAN single point (16 atoms, 160 k-points): 9 s on 16 vCPUs (AMD EPYC).", "Our DFT code, r²SCAN single point with band energies (16 atoms, 50 k-points, bands at 102 k-points): 12 s on 16 vCPUs (AMD EPYC).", "Our DFT code, r²SCAN single point with band energies, 2 runs (16 atoms, 50 k-points): 13 s (bands at 17 k-points) and 16 s (bands at 31 k-points) on 4 vCPUs (AMD EPYC).", "Our DFT code, HSE06 single point with band energies (16 atoms, 50 k-points, bands at 4 k-points): 2.8 min on 16 vCPUs (AMD EPYC).", "Our DFT code, r²SCAN single point with band energies (16 atoms, 72 k-points, bands at 4 k-points): 13 s on 4 vCPUs (AMD EPYC).", "Our DFT code, r²SCAN DFPT Γ-point phonons, permittivity and Born charges with their ground state (16 atoms, 72 k-points, further k-points of its own for the field's response): 65 s on 16 vCPUs (AMD EPYC).", "pydefect, finite-size charge corrections, 8 runs: 3 to 5 s each on 4 vCPUs, summing to 31 s.", "Its runs, timed or not, include those on the perfect crystal, and the semilocal search for the defect's structures."]}}